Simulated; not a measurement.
{"formula": "C13H14O5", "space_group": "P2_1", "property": "electric field gradients and quadrupole couplings", "method": {"name": "r²SCAN+rVV10", "program": "dft", "known_error": "In our tests on 74 crystals, 83 quadrupole couplings of various elements lay typically 10% from the measured ones, and within 25% four times in five, though small ones can be far off."}, "notes": ["The gradients are for atoms at rest. Vzz is the tensor's principal value of largest size. A coupling is the size of eQVzz/h, for the isotope's tabulated quadrupole moment Q (Stone, IAEA, INDC(NDS)-0833, 2021). A site's number counts its element's sites in the structure's order.", "Our tests had no ²H. Where water or a CH₃, NH₃ or NH₄ group turns, a measured coupling is an average, and can be far smaller.", "The remaining notes are on the crystal's structure and ground state.", "In a crystal of molecules, the gap in r²SCAN+rVV10 was typically 35 to 45% narrower than by G₀W₀ in our tests."], "caution": "Some of these results are doubtful; see the notes after them.", "values": {"sites": {"C1": {"Vzz_1e21_V_per_m2": 3.11, "asymmetry": 0.08}, "C2": {"Vzz_1e21_V_per_m2": 2.88, "asymmetry": 0.23}, "C3": {"Vzz_1e21_V_per_m2": -3.71, "asymmetry": 0.99}, "C4": {"Vzz_1e21_V_per_m2": 2.45, "asymmetry": 0.46}, "C5": {"Vzz_1e21_V_per_m2": 3.82, "asymmetry": 0.17}, "C6": {"Vzz_1e21_V_per_m2": 3.22, "asymmetry": 0.07}, "C7": {"Vzz_1e21_V_per_m2": 3.07, "asymmetry": 0.28}, "C8": {"Vzz_1e21_V_per_m2": 4.2, "asymmetry": 0.23}, "C9": {"Vzz_1e21_V_per_m2": 3.23, "asymmetry": 0.08}, "C10": {"Vzz_1e21_V_per_m2": 3.02, "asymmetry": 0.14}, "C11": {"Vzz_1e21_V_per_m2": 4.1, "asymmetry": 0.22}, "C12": {"Vzz_1e21_V_per_m2": 3.85, "asymmetry": 0.05}, "C13": {"Vzz_1e21_V_per_m2": -3.96, "asymmetry": 0.97}, "H1": {"Vzz_1e21_V_per_m2": 2.54, "asymmetry": 0.05, "isotope": "2H", "quadrupole_coupling_size_MHz": 0.176, "highest_NQR_line_MHz": 0.134}, "H2": {"Vzz_1e21_V_per_m2": 2.54, "asymmetry": 0.03, "isotope": "2H", "quadrupole_coupling_size_MHz": 0.175, "highest_NQR_line_MHz": 0.133}, "H3": {"Vzz_1e21_V_per_m2": 2.86, "asymmetry": 0.06, "isotope": "2H", "quadrupole_coupling_size_MHz": 0.197, "highest_NQR_line_MHz": 0.151}, "H4": {"Vzz_1e21_V_per_m2": 2.85, "asymmetry": 0.06, "isotope": "2H", "quadrupole_coupling_size_MHz": 0.197, "highest_NQR_line_MHz": 0.151}, "H5": {"Vzz_1e21_V_per_m2": 3.46, "asymmetry": 0.16, "isotope": "2H", "quadrupole_coupling_size_MHz": 0.239, "highest_NQR_line_MHz": 0.189}, "H6": {"Vzz_1e21_V_per_m2": 2.56, "asymmetry": 0.05, "isotope": "2H", "quadrupole_coupling_size_MHz": 0.177, "highest_NQR_line_MHz": 0.135}, "H7": {"Vzz_1e21_V_per_m2": 2.65, "asymmetry": 0.05, "isotope": "2H", "quadrupole_coupling_size_MHz": 0.183, "highest_NQR_line_MHz": 0.14}, "H8": {"Vzz_1e21_V_per_m2": 2.91, "asymmetry": 0.06, "isotope": "2H", "quadrupole_coupling_size_MHz": 0.201, "highest_NQR_line_MHz": 0.154}, "H9": {"Vzz_1e21_V_per_m2": 2.66, "asymmetry": 0.05, "isotope": "2H", "quadrupole_coupling_size_MHz": 0.184, "highest_NQR_line_MHz": 0.14}, "H10": {"Vzz_1e21_V_per_m2": 2.55, "asymmetry": 0.05, "isotope": "2H", "quadrupole_coupling_size_MHz": 0.176, "highest_NQR_line_MHz": 0.134}, "H11": {"Vzz_1e21_V_per_m2": 2.69, "asymmetry": 0.04, "isotope": "2H", "quadrupole_coupling_size_MHz": 0.186, "highest_NQR_line_MHz": 0.141}, "H12": {"Vzz_1e21_V_per_m2": 2.76, "asymmetry": 0.05, "isotope": "2H", "quadrupole_coupling_size_MHz": 0.191, "highest_NQR_line_MHz": 0.146}, "H13": {"Vzz_1e21_V_per_m2": 2.85, "asymmetry": 0.05, "isotope": "2H", "quadrupole_coupling_size_MHz": 0.197, "highest_NQR_line_MHz": 0.15}, "H14": {"Vzz_1e21_V_per_m2": 2.7, "asymmetry": 0.05, "isotope": "2H", "quadrupole_coupling_size_MHz": 0.186, "highest_NQR_line_MHz": 0.142}, "O1": {"Vzz_1e21_V_per_m2": -18.9, "asymmetry": 0.8, "Vzz_axis": "at 89° to its shortest bond (to C)", "isotope": "17O", "quadrupole_coupling_size_MHz": 11.7, "highest_NQR_line_MHz": 3.19}, "O2": {"Vzz_1e21_V_per_m2": -16.5, "asymmetry": 0.98, "isotope": "17O", "quadrupole_coupling_size_MHz": 10.2, "highest_NQR_line_MHz": 2.7}, "O3": {"Vzz_1e21_V_per_m2": -19.1, "asymmetry": 0.84, "Vzz_axis": "at 90° to its shortest bond (to C)", "isotope": "17O", "quadrupole_coupling_size_MHz": 11.8, "highest_NQR_line_MHz": 3.21}, "O4": {"Vzz_1e21_V_per_m2": -19.4, "asymmetry": 0.9, "Vzz_axis": "at 89° to its shortest bond (to C)", "isotope": "17O", "quadrupole_coupling_size_MHz": 12.0, "highest_NQR_line_MHz": 3.23}, "O5": {"Vzz_1e21_V_per_m2": -18.5, "asymmetry": 0.82, "Vzz_axis": "at 89° to its shortest bond (to C)", "isotope": "17O", "quadrupole_coupling_size_MHz": 11.4, "highest_NQR_line_MHz": 3.12}}}, "structure": {"cell": {"a": 6.155, "b": 7.005, "c": 12.614, "beta": 95.65}, "sites": [["C", "2a", 0.0079, -0.0226, 0.4447], ["C", "2a", 0.0384, 0.5929, 0.6445], ["C", "2a", 0.0784, 0.3265, 0.2218], ["C", "2a", 0.1258, 0.2023, 0.3175], ["C", "2a", 0.1373, 0.6064, 0.1458], ["C", "2a", 0.2188, 0.9716, 0.4952], ["C", "2a", 0.2381, 0.8051, 0.1605], ["C", "2a", 0.2741, 0.4586, 0.092], ["C", "2a", 0.3379, 0.1944, 0.3676], ["C", "2a", 0.3844, 0.0789, 0.4564], ["C", "2a", 0.408, 0.1862, 0.74], ["C", "2a", 0.4871, 0.7988, 0.1648], ["C", "2a", 0.4818, 0, 0.8894], ["H", "2a", 0.0243, 0.1215, 0.8985], ["H", "2a", 0.0895, 0.8067, 0.8148], ["H", "2a", 0.119, 0.3916, 0.5251], ["H", "2a", 0.2025, 0.599, 0.6849], ["H", "2a", 0.1851, 0.0498, 0.0881], ["H", "2a", 0.193, 0.8623, 0.2363], ["H", "2a", 0.2248, 0.448, 0.0068], ["H", "2a", 0.2531, 0.8843, 0.5657], ["H", "2a", 0.2401, 0.231, 0.7163], ["H", "2a", 0.3863, 0.9023, 0.9336], ["H", "2a", 0.4477, 0.443, 0.8416], ["H", "2a", 0.4623, 0.2799, 0.335], ["H", "2a", 0.451, 0.5731, 0.504], ["H", "2a", 0.4961, 0.6922, 0.3283], ["O", "2a", 0.1151, 0.5197, 0.247], ["O", "2a", 0.1474, 0.9161, 0.0733], ["O", "2a", 0.2261, 0.283, 0.143], ["O", "2a", 0.4038, 0.9943, 0.7796], ["O", "2a", 0.448, 0.1889, 0.9233]], "relaxed_in": "r²SCAN+rVV10", "starting_structure": "a measured one from the Crystallography Open Database"}, "ground_state": {"method": "r²SCAN+rVV10", "program": "dft", "energy_above_hull_meV_per_atom": 249, "magnetic_order": "none"}, "notes_on_the_results": {"notes": ["By Löwdin's projections, O1's p orbital along the axis of Vzz holds 1.87 electrons, and the two across it 1.42 each on average; O3's p orbital along the axis of Vzz holds 1.89 electrons, and the two across it 1.42 each on average; O4's p orbital along the axis of Vzz holds 1.89 electrons, and the two across it 1.43 each on average. These counts move charge from anions to cations, so they compare only between sites with like neighbours, and to about 0.03 electron. In our tests such counts followed large changes of a gradient, but not always those of about 10%.", "Where the asymmetry is near 1, Vzz's sign and axis say little.", "The remaining notes are on the crystal's structure and ground state.", "Its volume ends 7% smaller than in the measured structure from which it began. The calculation leaves out thermal and zero-point expansion."]}, "run_times": {"this_property": ["r²SCAN+rVV10 single point with electric field gradients (64 atoms, 72 k-points): 26 s on 16 vCPUs (Intel Xeon).", "r²SCAN+rVV10 single point (64 atoms, 72 k-points): 57 s on 16 vCPUs (Intel Xeon).", "Together these used 22 vCPU-minutes."]}}